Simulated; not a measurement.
{"formula": "CdS", "space_group": "P6_3mc", "property": "point defect", "of": {"defect": "P on S's site", "site": ["S", "2b", "1/3", "2/3", 0.9584]}, "method": {"name": "HSE06 supercell at one k-point, with the atoms held where r²SCAN+rVV10 left them after a search in PBEsol, and corrected for its size", "program": "VASP 6.6.1, with our DFT code for the band gap and the permittivities, and pydefect 0.10.1 for the correction", "known_error": "Only two deep acceptors' levels were checked, which were 0.06 and 0.13 eV deeper than measured; it binds localised holes less deeply than our study in r²SCAN, by up to 2 eV in the widest gaps."}, "notes": ["Charges from +3 to −1 were calculated, in a supercell of 84 atoms whose images lie 11.0 Å apart. There, at one mean-value k-point, away from Γ, VASP relaxed 18 defect structures with PBEsol, and then, with r²SCAN+rVV10, the best at each charge that the defect held. A relaxation stops, often at its first step in the second functional, once it is predicted to gain under 4 meV more in the first or 8 meV in the second, and that gain is counted. One that runs out of steps may have up to 50 meV left. The size correction (after Kumagai and Oba) uses a static permittivity of 8.8 to 8.9 by axis. Of three sites it is on the one that is lowest at a charge of −1, by 0.00 and 0.02 eV in PBEsol. Its other charges were started only there, and on another site its levels may differ.", "VASP then ran HSE06 on six of the defect's structures and on the perfect cell, with the atoms held. Those are the states that were stable in r²SCAN or might become so, and the hybrid hasn't tested any other charge. The valence-band top is the perfect cell's highest level, moved by r²SCAN's step from its k-point to the true top, and the gap of 2.2 eV is HSE06's by our DFT code.", "The remaining notes are on the crystal's structure and ground state.", "A crystal with this formula and space group has been made, but this one began from another, predicted structure, and needn't have the same arrangement of atoms.", "The gap in r²SCAN+rVV10 is typically 20 to 30% too narrow, by our tests."], "caution": "Some of these results are doubtful; see the notes after them.", "values": {"stable_charges": null, "transition_levels": null}, "structure": {"cell": {"a": 4.139, "c": 20.245}, "sites": [["Cd", "2a", 0, 0, 0], ["Cd", "2b", "1/3", "2/3", 0.1665], ["Cd", "2b", "1/3", "2/3", 0.8332], ["S", "2a", 0, 0, 0.1252], ["S", "2b", "1/3", "2/3", 0.2917], ["S", "2b", "1/3", "2/3", 0.9584]], "relaxed_in": "r²SCAN+rVV10", "starting_structure": "a calculated one from the Alexandria database"}, "ground_state": {"method": "r²SCAN+rVV10", "program": "our DFT code", "energy_above_hull_meV_per_atom": 0, "magnetic_order": "none"}, "notes_on_the_results": {"notes": ["Its levels in HSE06 aren't settled, since not every run finished soundly.", "Counting from the valence-band top, the study from r²SCAN+rVV10's energies, in the same gap, has (+2/+1) at 0.17 eV; (+1/0) unsettled at 0.30 eV; (0/−1) at 1.03 eV. That study's energy at a charge of 0 isn't plain r²SCAN's, whose self-interaction tends to spread a carrier. The trapped hole's energy is taken from its orbital, as calculated in the same structure without that carrier.", "These further numbers aren't settled. By HSE06's own states, at +2, +1, 0 and −1, (+2/+1) lies 0.15 eV above the valence-band top, (+1/0) lies 0.64 eV above the valence-band top and (0/−1) lies 0.90 eV above the valence-band top."]}, "run_times": {"this_property": ["Our DFT code, r²SCAN single point, 2 runs (12 atoms): 14 s (72 k-points) and 17 s (162 k-points) on 4 vCPUs (Intel Xeon).", "Our DFT code, r²SCAN single point with band energies, 2 runs (12 atoms, 72 k-points): 14 s (bands at 3 k-points) and 25 s (bands at 32 k-points) on 4 vCPUs (Intel Xeon).", "Our DFT code, HSE06 single point (12 atoms, 72 k-points): 48 s on 16 vCPUs (AMD EPYC).", "Our DFT code, r²SCAN single point with band energies (12 atoms, 98 k-points, bands at 4 k-points): 17 s on 4 vCPUs (AMD EPYC).", "Our DFT code, r²SCAN DFPT Γ-point phonons, permittivity and Born charges with their ground state (12 atoms, 98 k-points, 200-point k-mesh for the density and further k-points of its own for the field's response): 59 s on 16 vCPUs (AMD EPYC).", "pydefect, finite-size charge corrections, 27 runs: 2 to 4 s each on 4 vCPUs, summing to 67 s.", "Its runs, timed or not, include those on the perfect crystal, and the semilocal search for the defect's structures."]}}